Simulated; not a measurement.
{"formula": "La5Sb4S", "space_group": "I4/m", "property": "Mössbauer parameters", "of": {"nucleus": "121Sb"}, "method": {"name": "r²SCAN+rVV10", "program": "dft", "known_error": "In our tests its isomer shifts missed 16 measured ones by 0.5 mm/s on average, and its quadrupole couplings missed 83 measured ones of various elements, three of them Sb's, by 10% in the median."}, "notes": ["The parameters are for atoms at rest. Velocities are for the γ ray of 37.13 keV. The coupling is eQVzz, for the ground level's tabulated quadrupole moment Q of −543 mb (Stone, IAEA, INDC(NDS)-0833, 2021).", "The isomer shift is against InSb, from the density at the nucleus by a straight line that is fitted to the measured shifts of 16 sites. In our tests that line put InSb itself at +0.47 mm/s, and not at zero. How well it ranks similar crystals hasn't been tested.", "Spin–orbit coupling is left out, which can move the gradients at and beside Sb. In our tests it moved some heavy elements' by next to nothing, and Bi's in Bi₂Se₃ by over half."], "caution": "Some of these results are doubtful; see the notes after them.", "structure": {"cell": {"a": 10.122, "c": 6.43}, "sites": [["La", "2a", 0, 0, 0], ["La", "8h", 0.2097, 0.4022, 0], ["Sb", "8h", 0.0961, 0.6995, 0], ["S", "2b", 0, 0, 0.5]], "relaxed_in": "r²SCAN+rVV10", "starting_structure": "a calculated one from the Alexandria database"}, "values": {"sites": {"Sb": {"isomer_shift_mm_per_s": 1.07, "quadrupole_coupling_mm_per_s": 0.2, "Vzz_1e21_V_per_m2": -0.46, "asymmetry": 0.05, "Vzz_axis": "at right angles to c"}}}, "ground_state": {"method": "r²SCAN+rVV10", "program": "dft", "energy_above_hull_meV_per_atom": 22, "magnetic_order": "none"}, "notes_on_the_results": {"notes": ["At Sb, a coarser mesh of k-points changes the quadrupole coupling by 0.02 mm/s.", "By Löwdin's projections, Sb's valence shell holds 1.53 s and 3.89 p electrons, of which the p orbital along the axis of Vzz holds 1.30 electrons, and the two across it 1.30 each on average. These counts move charge from anions to cations, so they compare only between sites with like neighbours, and to about 0.03 electron. In our tests an imbalance of under 0.2 electron followed the gradient poorly. In a few test crystals an s electron was worth about −19 mm/s of shift, and a p electron +1."]}, "run_times": {"this_property": ["r²SCAN+rVV10 single point with electric field gradients, 2 runs (10 atoms): 22 s (640 k-points) and 28 s (1,215 k-points) on 16 vCPUs (AMD EPYC).", "r²SCAN+rVV10 single point (10 atoms, 320 k-points): 19 s on 16 vCPUs (AMD EPYC).", "Together these used 18 vCPU-minutes."]}}